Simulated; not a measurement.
{"formula": "La2PdO4", "space_group": "I4/mmm", "property": "surface energy and work function", "of": {"face": "(1 0 3)", "terminations": ["O, with O at 0.73 Å and La at 1.32 Å beneath it as cut", "O, with La at 0.59 Å beneath it as cut"]}, "method": {"name": "r²SCAN on a slab", "program": "dft", "known_error": "In our r²SCAN tests, work functions were 0.2 eV too low on average and up to 0.7 (37 faces of 16 crystals), and five elements' mean surface energies within 21% of measurement; compounds' are untested."}, "notes": ["The surface stress is rough: in our test on one face of a metal, it went from 0.8 to 1.9 N/m with the mesh and the thickness.", "The cut breaks 16.8 La–O (2.39 to 2.78 Å) and 2.8 Pd–O (2.03 Å) bonds per nm², for the two new faces together.", "The slab's two sides differ, so its energy and stress are their means, and any pair of numbers is in the order of the terminations.", "The slab is bare and stoichiometric. A learned potential (PET-OMat) chose its cut and starting positions, from which r²SCAN relaxed it, with its middle held. A reconstruction may have been missed, and no other thickness was tried.", "The remaining notes are on the crystal's structure and ground state.", "A real form can lie above another if it is made at high pressure or temperature. DFT can also misrank two forms, as r²SCAN puts rutile above anatase, and hcp Co above bcc."], "caution": "The crystal's structure or ground state is in some doubt; see the notes after the results.", "structure": {"cell": {"a": 4.065, "c": 12.587}, "sites": [["La", "4e", 0, 0, 0.3493], ["Pd", "2a", 0, 0, 0], ["O", "4c", 0, 0.5, 0], ["O", "4d", 0, 0.5, 0.25]], "relaxed_in": "r²SCAN", "starting_structure": "a measured one from the Crystallography Open Database", "slab": {"atoms": 28, "thickness_A": 11.7, "surface_cell": {"a": 4.06, "b": 9.0, "gamma": 103.1}}}, "values": {"mean_surface_energy_J_per_m2": 1.1, "work_function_eV": [5.63, 3.95], "mean_tensile_surface_stress_averaged_over_directions_N_per_m": 1.3, "outer_atoms_move_out_from_slab_middle_A": [{"O": -0.44}, {"O": -0.1}]}, "ground_state": {"method": "r²SCAN", "program": "dft", "energy_above_hull_meV_per_atom": 43, "magnetic_order": "none"}, "notes_on_the_results": {"notes": ["Another cut of this face gives 1.03 J/m².", "The remaining notes are on the crystal's structure and ground state.", "Another structure of this formula, one from Alexandria in space group Cmce, lies 18 meV per atom below the crystal."]}, "run_times": {"this_property": ["The learned potential PET-OMat, first guess at the structure, which DFT may not use (7 atoms): 10 s on 4 vCPUs (AMD EPYC).", "The learned potential PET-OMat, screening and relaxations of candidate slabs, 3 runs (at most 112 atoms): from 97 s (1 face) to 10 min (12 faces) on 16 vCPUs (AMD EPYC), summing to 14 min.", "r²SCAN relaxation in a fixed cell, 6 runs (cell with vacuum): from 49 s (56 atoms, 27 k-points, 8 steps) to 1.8 min (56 atoms, 30 k-points, 6 steps) on 16 vCPUs (AMD EPYC), summing to 8.2 min.", "r²SCAN single point, 10 runs: from 31 s (14 atoms, 1,190 k-points) to 2.2 min (28 atoms, 112 k-points, cell with vacuum) on 16 vCPUs (AMD EPYC), summing to 13 min.", "r²SCAN single point, 2 runs (7 atoms): 65 s (1,904 k-points) and 85 s (2,254 k-points) on 4 vCPUs (AMD EPYC).", "Together these used 9.6 vCPU-hours.", "These runs were for 6 cuts of its faces together."]}}